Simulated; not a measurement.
{"formula": "Cu2CdSnS4", "space_group": "I-42m", "property": "lattice thermal conductivity", "of": {"temperature_K": 300}, "method": {"name": "the phonons' Boltzmann equation with three-phonon, four-phonon and isotope scattering, and wave-like tunnelling between branches, on forces from r²SCAN", "program": "The DFT code, phono3py 4.13 and FourPhonon 1.3, with our own scripts for the force constants", "known_error": "In our test of r²SCAN near 300 K on 44 crystals that are bonded in three dimensions, it lay typically 13% above single crystals' measured values and 50% above polycrystals', and one in ten was off by a factor of 2."}, "notes": ["The crystal is taken as perfectly ordered, and any mixing of its elements on one kind of site, as in a solid solution, would usually lower the conductivity, and greatly if their masses differ widely.", "The conductivity is a mean over directions, for the perfect lattice as it is at 0 K, whether or not that survives to this temperature.", "The force constants were fitted to the forces in 140 randomly displaced supercells, without the long-range forces of Born charges, for which the crystal's gap in r²SCAN is too narrow.", "The strongest bonds set the cubic forces' share, which says little of a loosely held atom.", "The carriers' medians are weighted by the heat that each mode carries, and that of the free path needn't be the product of the other two. These medians follow whichever modes still carry the heat, so more scattering can raise them.", "Branches are counted from the lowest at each wavevector.", "The phonons' mesh has 1,210 wavevectors, and a listed mode's share of the heat is that of all its equivalent wavevectors together. The modes nearest Γ also stand for the longer waves that the mesh misses, so their shares, and those of the lowest frequencies, depend on the mesh. The four-phonon rates are sampled at random, so the lifetime and share of a mode that is scattered mostly that way can be far off.", "Tunnelling between branches is in the conductivity, and is left out of the shares of the heat and of the medians. Tunnelling isn't calculated again for any figure in grains, with one isotope or without four-phonon scattering.", "The grains' walls are taken to scatter every phonon.", "Wavevectors q are in the reciprocal axes of the conventional cell.", "The values leave out spin–orbit coupling.", "The remaining notes are on the crystal's structure and ground state.", "The ground state's two gaps alone don't show whether spin–orbit coupling has inverted the bands.", "r²SCAN puts Cu's and Ag's filled d levels too high, so such a compound's gap is typically 0.6 to 1.1 eV too narrow, and can close."], "structure": {"cell": {"a": 5.583, "c": 10.879}, "sites": [["Cu", "4d", 0, 0.5, 0.25], ["Cd", "2a", 0, 0, 0], ["Sn", "2b", 0, 0, 0.5], ["S", "8i", 0.2415, 0.2415, 0.3603]], "relaxed_in": "r²SCAN", "starting_structure": "a calculated one from the Materials Project"}, "values": {"conductivity_W_per_m_K": 6.1, "conductivity_by_axis_W_per_m_K": {"a": 6.5, "b": 6.5, "c": 5.2}, "isotopically_pure_conductivity_W_per_m_K": 6.1, "conductivity_in_100_nm_grains_W_per_m_K": 2.8, "lattice_thermal_diffusivity_mm2_per_s": 3.4, "isochoric_heat_capacity_MJ_per_m3_K": 1.8, "heat_carriers": {"median_free_path_nm": 130, "median_speed_km_per_s": 2.2, "median_lifetime_ps": 55, "percent_of_heat_capacity_that_carries_half_the_heat": 0.58}, "frequency_below_which_heat_is_carried_cm-1": {"50%": 36, "90%": 79}, "percent_of_heat_by_frequency_cm-1": {"0 to 20": 17, "20 to 30": 23, "30 to 40": 27, "40 to 50": 13, "50 to 60": 6, "60 to 70": 2, "70 to 80": 2, "80 to 90": 2, "90 to 100": 3, "over 100": 5}, "percent_of_heat_by_branch": {"1": 33, "2": 32, "3": 21, "4": 1, "5": 1, "6": 2, "7 to 24": 10}, "modes_that_carry_the_most_heat": [{"branch": 3, "at": "q = (1/11, 0, 0)", "equivalent_wavevectors": 4, "frequency_cm-1": 24, "speed_km_per_s": 4.3, "lifetime_ps": 140, "percent_of_heat": 6.3}, {"branch": 2, "at": "q = (1/11, 0, 0)", "equivalent_wavevectors": 4, "frequency_cm-1": 16, "speed_km_per_s": 2.8, "lifetime_ps": 250, "percent_of_heat": 4.5}, {"branch": 3, "at": "q = (1/11, 0, 1/5)", "equivalent_wavevectors": 8, "frequency_cm-1": 38, "speed_km_per_s": 4.3, "lifetime_ps": 49, "percent_of_heat": 4.0}, {"branch": 3, "at": "q = (0, 0, 1/5)", "equivalent_wavevectors": 2, "frequency_cm-1": 26, "speed_km_per_s": 4.2, "lifetime_ps": 150, "percent_of_heat": 3.7}, {"branch": 1, "at": "q = (1/11, 0, 1/5)", "equivalent_wavevectors": 8, "frequency_cm-1": 15, "speed_km_per_s": 1.8, "lifetime_ps": 220, "percent_of_heat": 3.0}, {"branch": 2, "at": "q = (1/11, 0, 1/5)", "equivalent_wavevectors": 8, "frequency_cm-1": 22, "speed_km_per_s": 2.6, "lifetime_ps": 93, "percent_of_heat": 2.8}, {"branch": 3, "at": "q = (1/11, 1/11, 0)", "equivalent_wavevectors": 4, "frequency_cm-1": 38, "speed_km_per_s": 4.7, "lifetime_ps": 61, "percent_of_heat": 2.8}, {"branch": 1, "at": "q = (1/11, 0, 0)", "equivalent_wavevectors": 4, "frequency_cm-1": 14, "speed_km_per_s": 2.5, "lifetime_ps": 170, "percent_of_heat": 2.6}], "heat_capacity_weighted_anharmonic_linewidth_percent_of_frequency": 2.1, "cubic_forces_at_classical_thermal_displacements_percent_of_harmonic": 22, "four_phonon_percent_of_heat_carrying_phonons_scattering": 24, "tunnelling_percent_of_conductivity": 2}, "ground_state": {"method": "r²SCAN", "program": "dft", "energy_above_hull_meV_per_atom": 6, "magnetic_order": "none"}, "notes_on_the_results": {"notes": ["The conductivity would be 34% higher without four-phonon scattering, and unchanged in the relaxation-time approximation.", "Our own correction for the longest sound waves, which phono3py's mesh samples poorly, gives 15% of the conductivity.", "A separate calculation of its harmonic spectrum, by frozen waves, found no imaginary mode at its own wavevectors."]}, "run_times": {"this_property": ["Drawing of randomly displaced supercells: 1 s on 4 vCPUs (AMD EPYC).", "r²SCAN single point, 44 runs: from 13 s (24 atoms, 32 k-points) to 37 s (40 atoms, 12 k-points) on 16 vCPUs, summing to 14 min.", "r²SCAN single point, 100 runs: from 19 s (24 atoms, 12 k-points) to 87 s (32 atoms, 12 k-points) on 4 vCPUs, summing to 68 min.", "phono3py and FourPhonon, phonon Boltzmann transport with three-phonon scattering and randomly sampled four-phonon processes, after a fit of force constants to given forces (8 atoms, 1,210 three-phonon q-points): 2.7 min on 16 vCPUs (AMD EPYC).", "Together these used 9.1 vCPU-hours."]}}